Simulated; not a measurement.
{"formula": "CuNiZrTe3", "space_group": "C2/m", "property": "magnetic ground state among collinear orders", "method": {"name": "r²SCAN", "program": "dft", "known_error": "On metals of V to Ni other than oxides and halides in our tests, it told rightly whether a magnet has a net moment or is an antiferromagnet in 82 of 96, made strong magnets' net moments 14% too large on average, and gave moments to 13 of 22 that have no magnetic order. Its competing phases and elements may have used any of our builds. Put on one zero, their energies agreed within 0.13 meV per atom in nine of ten, but about one magnetic run in fifty ended in another state."}, "notes": ["The moments are spins alone, and a site's is that within a sphere whose radius is about 0.4 of its atom's shortest bond.", "The values with spin–orbit coupling rest on a further run, with no atom moved and the spins started along c. All the others leave it out.", "Plain r²SCAN's moments in the antiferromagnetic metals that we tested were about right where the measured ones are large, but 1 to 2 μB too high where those are about 2 μB or less. Plain r²SCAN also gives moments, small or large, to many metals that have no magnetic order."], "caution": "Some of these results are doubtful; see the notes after them.", "structure": {"cell": {"a": 20.423, "b": 4.044, "c": 7.334, "beta": 100.68}, "sites": [["Cu", "4i", 0.0514, 0, 0.1472], ["Ni", "4i", 0.2795, 0, 0.5911], ["Zr", "4i", 0.3505, 0, 0.9568], ["Te", "4i", 0.0755, 0, 0.8147], ["Te", "4i", 0.2528, 0, 0.2311], ["Te", "4i", 0.4074, 0, 0.6406]], "relaxed_in": "r²SCAN", "starting_structure": "a calculated one, made by putting other elements into a structure from the Materials Project or the Crystallography Open Database and relaxing it with the learned potential PET-OMat"}, "values": {"magnetic_order": "antiferromagnetic", "kind_of_order_is_decided_in_this_method": true, "net_moment_μB_per_formula_unit": 0.0, "site_moments_μB": {"Ni": [0.53, -0.53]}, "with_spin_orbit": {"sizes_of_spin_moments_μB": {"Ni": 0.51}}, "without_it_on_the_same_k_points": {"sizes_of_spin_moments_μB": {"Ni": 0.52}}, "list_of_orders": [{"order": "the ground state's order (spins opposed in half of the Ni–Ni pairs at 2.60 Å, half at 6.63 Å, none at 7.32 Å and none at 9.37 Å)", "energy_meV_per_magnetic_atom": -1.4}, {"order": "spins opposed in half of the Ni–Ni pairs at 2.60 Å, half at 6.63 Å, none at 7.32 Å and all at 9.37 Å", "energy_meV_per_magnetic_atom": -1.1}, {"order": "parallel spins", "energy_meV_per_magnetic_atom": 0}, {"order": "spins opposed in none of the Ni–Ni pairs at 2.60 Å, all at 6.63 Å, all at 7.32 Å and all at 9.37 Å", "energy_meV_per_magnetic_atom": 0.1}, {"order": "spins opposed in all of the Ni–Ni pairs at 2.60 Å, all at 6.63 Å, none at 7.32 Å and all at 9.37 Å (0.3 μB on Ni)", "energy_meV_per_magnetic_atom": 33}]}, "ground_state": {"method": "r²SCAN", "program": "dft", "energy_above_hull_meV_per_atom": 40}, "notes_on_the_results": {"notes": ["By their coarse meshes of k-points, the list's energies can be several meV off.", "Spins are opposed in half of the Ni–Ni pairs at 2.59 Å. The spins form (110) layers 1.8 to 2.2 Å apart, two up and two down.", "This is the lowest state found from 13 collinear starts. The list's distances and energies, per Ni, are from rougher runs with fewer k-points, on the structure relaxed from parallel spins. With the two compared states relaxed and with the full k-points, this state lies 9.1 meV per Ni below parallel spins. The list leaves out further states, from +0.2 up.", "In its magnetic order, a distortion strains the crystal by up to 0.5% and shifts atoms by up to 0.06 Å, which is averaged out in the structure that is given."]}}